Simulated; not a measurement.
{"formula": "ScZrRhPd", "space_group": "F-43m", "property": "relaxed structure and formation energy", "method": {"name": "r²SCAN", "program": "dft", "known_error": "On alloys and other crystals with few anions or none in our tests, it missed measured formation enthalpies by 0.05 eV per atom and volumes by 1.5% on average. Its competing phases and elements may have used any of our builds. Put on one zero, their energies agreed within 0.13 meV per atom in nine of ten, but about one magnetic run in fifty ended in another state."}, "notes": ["A learned potential took the relaxation's first steps, and DFT finished it. No distortion of lower symmetry was looked for, except any that an order of spins or orbitals brings, so the crystal may be unstable against one.", "The hull is built from a list of measured and predicted phases of these elements, in the same method. Most of those were relaxed by a learned potential and then loosely by DFT, which in a few left the potential's cell as it was.", "In our tests the cohesive energies of 22 transition metals missed by 0.4 eV per atom on average, and a compound carries its elements' errors in proportion.", "The states at the Fermi level are averaged over about 0.1 eV.", "Our list of phases has no other structure of this formula, so none was compared."], "structure": {"cell": {"a": 6.569}, "sites": [["Sc", "4a", 0, 0, 0], ["Zr", "4b", 0.5, 0.5, 0.5], ["Rh", "4c", 0.25, 0.25, 0.25], ["Pd", "4d", 0.75, 0.75, 0.75]], "relaxed_in": "r²SCAN", "before_relaxation": {"source": "a calculated one from the Alexandria database", "space_group": "F-43m", "cell": {"a": 6.606}, "sites": [["Sc", "4a", 0, 0, 0], ["Zr", "4b", 0.5, 0.5, 0.5], ["Rh", "4c", 0.25, 0.25, 0.25], ["Pd", "4d", 0.75, 0.75, 0.75]]}}, "values": {"formation_energy_eV_per_atom": -0.831, "energy_above_hull_meV_per_atom": 58, "cohesive_energy_eV_per_atom": 5.65, "band_gap_eV": 0.0, "states_at_fermi_level_per_eV_per_atom": 0.77, "unenhanced_sommerfeld_coefficient_mJ_per_K2_per_mol_of_atoms": 1.82, "density_g_per_cm3": 8.09, "volume_Å3_per_atom": 17.72, "magnetic_order": "none", "dimensions_of_bonding": 3, "is_polar": false, "nearest_neighbours_Å": {"Sc–Pd": 2.84, "Sc–Rh": 2.84, "Zr–Rh": 2.84}, "neighbours": {"Sc": "4 Rh at 2.84 Å, 4 Pd at 2.84 Å and 6 Zr at 3.28 Å", "Zr": "4 Rh at 2.84 Å, 4 Pd at 2.84 Å and 6 Sc at 3.28 Å", "Rh": "4 Zr at 2.84 Å, 4 Sc at 2.84 Å and 6 Pd at 3.28 Å", "Pd": "4 Sc at 2.84 Å, 4 Zr at 2.84 Å and 6 Rh at 3.28 Å"}, "lowest_mixture_of_other_formulas": [{"formula": "ZrRh", "space_group": "Pnma", "share_of_atoms": 0.5, "formation_energy_eV_per_atom": -0.871, "structure_is_from": "the Materials Project"}, {"formula": "ScPd", "space_group": "Pm-3m", "share_of_atoms": 0.5, "formation_energy_eV_per_atom": -0.908, "structure_is_from": "the Materials Project"}], "energy_above_that_mixture_meV_per_atom": 58}, "notes_on_the_results": {"notes": ["The formation energy is relative to hcp Sc (ferromagnetic in r²SCAN, unlike the real metal; the moments lower that metal by about 40 meV per Sc atom), ω-Zr (lower in r²SCAN than its usual form), fcc Rh and fcc Pd (ferromagnetic in r²SCAN, unlike the real metal; the moments lower that metal by about 10 meV per Pd atom).", "No lower state came from starting with parallel or opposed spins. The first, coarse run had moments, which died in the relaxation."]}, "run_times": {"relaxation_and_ground_state": ["The learned potential PET-MAD, first guess at the structure, which DFT may not use (4 atoms): 16 s on 4 vCPUs (AMD EPYC).", "r²SCAN single point, 8 runs: from 5 s (4 atoms, 432 k-points, light settings) to 18 s (8 atoms, 256 k-points, spin-polarised, light settings) on 4 vCPUs, summing to 76 s.", "r²SCAN relaxation, 3 runs (4 atoms, 4 steps): from 12 s to 18 s (both of those: 8×8×8 k-mesh, spin-polarised) on 4 vCPUs (AMD EPYC), summing to 47 s.", "r²SCAN single point with band energies (4 atoms, 9×9×9 k-mesh, bands at 108 k-points): 9 s on 4 vCPUs (AMD EPYC).", "Together these used 9.9 vCPU-minutes."]}}